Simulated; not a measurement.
{"formula": "Pt5SnP", "space_group": "P4/mmm", "property": "surface energy and work function", "of": {"face": "(1 0 1)", "termination": "half a plane of Pt, with Pt at 0.69 Å and Pt at 1.04 Å beneath it as cut"}, "method": {"name": "r²SCAN on a slab", "program": "dft", "known_error": "In our r²SCAN tests, work functions were 0.2 eV too low on average and up to 0.7 (37 faces of 16 crystals), and five elements' mean surface energies within 21% of measurement; compounds' are untested."}, "notes": ["The surface stress is rough: in our test on one face of a metal, it went from 0.8 to 1.9 N/m with the mesh and the thickness.", "The cut leaves half of one plane on each side, and a face that ends in a whole plane can have very different values.", "The cut breaks 28.0 Pt–Pt (2.80 to 2.91 Å), 12.4 Pt–Sn (2.80 to 2.91 Å) and 6.2 Pt–P (2.44 Å) bonds per nm², for the two new faces together.", "The slab is bare and stoichiometric. A learned potential (PET-OMat) chose its cut and starting positions, from which r²SCAN relaxed it. A reconstruction may have been missed, and no other thickness was tried.", "The values leave out spin–orbit coupling."], "structure": {"cell": {"a": 3.956, "c": 7.11}, "sites": [["Pt", "1a", 0, 0, 0], ["Pt", "4i", 0, 0.5, 0.2997], ["Sn", "1c", 0.5, 0.5, 0], ["P", "1b", 0, 0, 0.5]], "relaxed_in": "r²SCAN", "starting_structure": "a calculated one from the Materials Project", "slab": {"atoms": 56, "thickness_A": 13.8, "surface_cell": {"a": 7.91, "b": 8.14, "gamma": 90.0}}}, "values": {"surface_energy_J_per_m2": 1.23, "work_function_eV": 4.86, "tensile_surface_stress_averaged_over_directions_N_per_m": 1.1, "outer_atoms_move_out_from_slab_middle_A": {"Pt": -0.47}}, "ground_state": {"method": "r²SCAN", "program": "dft", "energy_above_hull_meV_per_atom": 19, "magnetic_order": "none"}, "notes_on_the_results": {"notes": ["Another cut of this face gives 1.25 J/m², as the mean of its two sides."]}, "run_times": {"this_property": ["The learned potential PET-OMat, first guess at the structure, which DFT may not use (7 atoms): 10 s on 4 vCPUs (AMD EPYC).", "The learned potential PET-OMat, screening and relaxations of candidate slabs, 3 runs (at most 112 atoms): from 40 s (1 face) to 3.6 min (13 faces) on 16 vCPUs, summing to 5.1 min.", "r²SCAN relaxation in a fixed cell, 5 runs (cell with vacuum): from 30 s (28 atoms, 49 k-points, 5 steps) to 3.6 min (56 atoms, 30 k-points, 7 steps) on 16 vCPUs (AMD EPYC), summing to 9.0 min.", "r²SCAN single point, 8 runs: from 17 s (14 atoms, 10×10×10 k-mesh) to 2.8 min (56 atoms, 56 k-points, cell with vacuum) on 16 vCPUs (AMD EPYC), summing to 7.9 min.", "r²SCAN single point, 2 runs (7 atoms): 36 s (1,904 k-points) and 42 s (1,862 k-points) on 4 vCPUs (AMD EPYC).", "Together these used 6.0 vCPU-hours.", "These runs were for 5 cuts of its faces together."]}}